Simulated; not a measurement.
{"formula": "Sc2RhGa3", "space_group": "P6_3/mmc", "property": "orbital make-up of the electronic states", "method": {"name": "r²SCAN, with Löwdin's projections of the states", "program": "our DFT code", "known_error": "In our tests on 61 crystals, our DFT code and VASP agreed within 0.05 eV on a centre and 1 point on a share nine times in ten, but another choice of orbitals often changes a share by 10 to 60% of itself, and typically moves a centre by 0.1 eV, or by 0.3 for an early metal's d and 0.7 for a metal's p."}, "notes": ["Our DFT code projects the states on free atoms' orbitals, made orthogonal by Löwdin's method, and our own script averages over energy, so counts and shares are approximate.", "A shell's centre is the mean energy of the middle 80% of its filled states, over all its element's atoms, and its marks are the means around their 10% and 90% points. Its count includes its share of the bonds, so a formally empty shell has one too.", "Energies are from the Fermi level, and states are counted down to −12 eV, or −17 for Sc 3d, Ga 4s and Ga 4p. A shell may have gaps between its marks, so its centre is a mean and needn't be a level. Weight in a distant band can pull a mark far out, and the centre too.", "Densities of states are of both spins, and are converged to about 5%, except beside narrow peaks and in dips. Those at the Fermi level are averaged over about 0.1 eV, so beside a steep edge they take in its tail.", "The rest of the states lies in shells that aren't named, such as most elements' outer s, or in no orbital, as between the atoms. Most metals' empty p shells aren't projected on, so their neighbours' counts and shares take in part of that weight.", "The d shell of Sc is wide enough to take in part of the neighbours' states, so its weight in the filled states and at the Fermi level can be too high."], "caution": "The crystal's structure or ground state is in some doubt; see the notes after the results.", "structure": {"cell": {"a": 5.26, "c": 8.326}, "sites": [["Sc", "4f", "1/3", "2/3", 0.0555], ["Rh", "2a", 0, 0, 0], ["Ga", "6h", 0.8312, 0.6624, 0.25]], "relaxed_in": "r²SCAN", "starting_structure": "a calculated one from the Open Quantum Materials Database"}, "values": {"filled_shells": {"Sc 3d": {"electrons_per_atom": 1.8, "centre_eV": -2.02, "lower_mark_eV": -5.6, "upper_mark_eV": -0.4}, "Rh 4d": {"electrons_per_atom": 8.3, "centre_eV": -3.04, "lower_mark_eV": -4.7, "upper_mark_eV": -1.6}, "Ga 4s": {"electrons_per_atom": 1.0, "centre_eV": -7.3, "lower_mark_eV": -10.2, "upper_mark_eV": -3.0}, "Ga 4p": {"electrons_per_atom": 2.4, "centre_eV": -3.63, "lower_mark_eV": -8.2, "upper_mark_eV": -0.9}}, "states_at_the_fermi_level_per_eV_per_atom": 0.25, "mean_states_per_eV_per_atom_in_ranges_from_the_fermi_level": {"−1.5 to 0 eV": 0.46, "−0.3 to 0 eV": 0.25, "0 to 0.3 eV": 0.56, "0 to 1.5 eV": 0.68}, "shares_at_the_fermi_level_percent": {"Sc 3d": 56, "Ga 4p": 17, "Rh 4d": 17, "Ga 4s": 2, "the rest": 8}, "states_at_the_fermi_level_per_eV_per_atom_of_its_element": {"Sc 3d": 0.42, "Rh 4d": 0.25, "Ga 4s": 0.011, "Ga 4p": 0.085}}, "ground_state": {"method": "r²SCAN", "program": "our DFT code", "energy_above_hull_meV_per_atom": 36, "magnetic_order": "ferrimagnetic", "kind_of_order_is_decided_in_this_method": false}, "notes_on_the_results": {"notes": ["Within 1.5 eV of the Fermi level the density of states, per eV and atom and averaged over about 0.1 eV, is highest (1.22) at +0.35 eV. It stays above half of that from +0.18 to +0.83 eV. Within 1.5 eV of the Fermi level it is lowest (0.21) at −0.10 eV.", "The remaining notes are on the crystal's structure and ground state.", "The magnetic order is undecided, since the lowest states are too close to rank with confidence. DFT often gives a metal weak moments that the real one lacks, so this one's may not be real."]}, "run_times": {"this_property": ["Our DFT code, r²SCAN single point with density of states (12 atoms, 320 k-points, 1,800-point k-mesh for the density of states, spin-polarised): 39 s on 16 vCPUs (AMD EPYC)."]}}